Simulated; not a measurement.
{"property": "binding energies and charge levels of a defect pair", "host": "wurtzite ZnO", "formula": "ZnO", "space_group": "P6_3mc", "defect": "Al on a site of Zn next to In on a site of Zn", "symbol": "Al_Zn–In_Zn", "method": "The defects' values and the gaps are calculated by DFT, and not measured. The main ones are the hybrid HSE06's, with PBE0's and r²SCAN's beside them where those were obtained. The program is the DFT code, a plane-wave PAW code, at 420 eV, with one mean-value k-point in each supercell. In every functional the cell is held at r²SCAN's lattice, and the host's sites and the distances between them are r²SCAN's. At each charge r²SCAN relaxed many starts in the small cell (sites, bonds made or broken, spins and random moves), and the best of those in the main cell. HSE06 then relaxed the best few at the charges that might be stable, with further starts where a carrier might settle on one atom. PBE0, whose gap is wider, relaxed HSE06's lowest states again. Charged cells have Kumagai and Oba's correction (Phys. Rev. B 89, 195205), by our own code, with the static permittivity. Band edges are the perfect crystal's in the same functional, a hybrid's from a coarse mesh plus r²SCAN's change to a fine one, and they aren't shifted to the measured gap. As a check of the size, r²SCAN's lowest structures were relaxed again in the large cell. There is no spin–orbit coupling, dispersion term or vibrational energy. Each run's spin is collinear and fixed. Open shells with no net spin were tried only on dangling bonds in a covalent crystal, or where some moments had turned over by themselves. Holes on separate anions were mostly tried only with parallel spins, so their net spin is undecided.", "known_error": "Against 60 measured levels of pairs, most of them in Si and none a deep one in an oxide, this method's HSE06 missed by 0.09 eV on average and by at most 0.42, so close levels or spins may be in the wrong order, and 14 of the 60 came out metastable or at or beyond a band's edge. Against 18 measured binding energies HSE06 missed by 0.21 eV on average and by at most 0.74, nearly always binding too strongly. Other functionals' values weren't checked against measurements. Levels in wide-gap oxides and nitrides are probably less sure, since they move with the share of exact exchange. The large cell moved about 95% of r²SCAN's levels and bindings by 0.09 eV or less, though it tends to move a layered host's further. Searching 61 defects again, with three times the random moves, found a lower state in HSE06 for 5 of them, by 0.2 to 0.5 eV, and at 7 of 183 stable charges.", "definitions": "The two parts are nearest neighbours of their kinds of site, and an interstitial lies beside its partner or on an atom beside it. A binding energy is the separate parts' energy less the pair's, so it's positive where they attract. At a fixed charge the parts share it in the cheapest way that their counted states allow, which may leave a hole (h⁺) or an electron (e⁻) to the crystal. At a given Fermi level each has its own stable charge, and electrons come and go at that level. A neutral defect is the lowest of its neutral state and its charged ones with their carriers given to the crystal, at the band's edge or self-trapped. Each charge has the lowest sites, shape and spin that were found for it, so a level may join states on unlike sites. Levels are thermodynamic. Stable charges, structures and unlabelled values are HSE06's. A level at or just beyond an edge is of a localised state, and may lie inside the real gap, above all where HSE06's is too narrow. Another functional's values are for the same charges, from its own valence band, and may lie outside its own gap. They're left out where no such state was obtained in it, or its lowest isn't counted. A state isn't counted if a carrier has over 30% of its weight spread on the far half of the atoms, so shallow, hydrogen-like levels are missing, and such a donor or acceptor shows as charged across the gap. Nor is one in which the host breaks down at an extreme charge, by joining its anions with more holes than the parts bring or by further atoms leaving their sites, though most that have a milder charge's shape do count, as do most pairs with v_O at +2. Such states weren't searched in full. A state's energy is its cell's less the perfect cell's, with its electrons exchanged at the valence band's top and no reservoir for its atoms. Its nearest atoms are in Å from its middle. An atom's moment is the spin in its share of the cell, which can be a neighbour's dangling bond's. A small v is a vacancy.", "notes_with_values_in_HSE06_unless_they_name_another_method": [], "band_gap_eV": {"HSE06": 2.53, "PBE0": 3.21, "r2SCAN": 1.24}, "binding_energies": {"at_fixed_charge": [{"reaction": "Al_Zn(+1) + In_Zn(+1) → Al_Zn–In_Zn(+2)", "binding_eV": {"HSE06": -0.48, "PBE0": -0.48, "r2SCAN": -0.46, "r2SCAN_in_the_large_cell": -0.47}}], "by_fermi_level_in_HSE06": [{"fermi_level": "the valence band's top", "reaction": "Al_Zn(+1) + In_Zn(+1) → Al_Zn–In_Zn(+2)", "binding_eV": {"HSE06": -0.48}}, {"fermi_level": "mid-gap", "reaction": "Al_Zn(+1) + In_Zn(+1) → Al_Zn–In_Zn(+2)", "binding_eV": {"HSE06": -0.48}}, {"fermi_level": "the conduction band's bottom", "reaction": "Al_Zn(+1) + In_Zn(+1) → Al_Zn–In_Zn(+2)", "binding_eV": {"HSE06": -0.48}}], "between_neutral_defects_in_HSE06": {"binding_eV": {"HSE06": -0.48}, "with_their_carriers_in_the_crystal": ["Al_Zn–In_Zn(+2)", "Al_Zn(+1)", "In_Zn(+1)"]}, "further_apart_in_r2SCAN": {"charge": 2, "about": "Some pairings beyond nearest neighbours, on the nearest pair's kinds of site, each relaxed once at its spin, with no search. A negative energy means that it's bound more strongly.", "pairings": [{"sites_apart_Å": 4.56, "energy_above_the_nearest_pair_eV": {"r2SCAN": -0.14}}, {"sites_apart_Å": 4.56, "energy_above_the_nearest_pair_eV": {"r2SCAN": -0.13}}, {"sites_apart_Å": 4.56, "energy_above_the_nearest_pair_eV": {"r2SCAN": -0.12}}, {"sites_apart_Å": 4.56, "energy_above_the_nearest_pair_eV": {"r2SCAN": -0.11}}]}}, "stable_charges_in_HSE06": [2], "charge_transition_levels": [], "parts_alone": {"Al_Zn": {"stable_charges_in_HSE06": [1], "charge_transition_levels": []}, "In_Zn": {"stable_charges_in_HSE06": [1], "charge_transition_levels": []}}, "states": [{"method": "HSE06", "charge": 2, "stable_for_fermi_levels_eV": [0.0, 2.53], "net_spin_μB": 0, "structure": "One Al lies on a 4-fold site of Zn, with 4 O at 1.77 to 1.81 Å. One In lies on a 4-fold site of Zn, with 4 O at 2.03 to 2.09 Å. Those two atoms are 3.29 Å apart.", "energy_eV": {"HSE06": 491.365}, "of_which_Kumagai_Oba_correction_eV": 0.833, "nearest_atoms": ["Al -1.64 0.00 0.03", "In 1.64 0.00 -0.03", "O -3.09 -0.86 -0.55", "O -1.59 1.69 -0.55", "O -1.59 -0.01 1.81", "O -0.18 -0.87 -0.56", "O 3.31 -0.98 -0.64", "O 1.63 1.94 -0.64", "O 1.63 0.00 2.03"]}], "search": {"charges_tried": [0, 1, 2], "r2SCAN_relaxations_in_the_small_cell": 141, "r2SCAN_relaxations_in_the_main_cell": 4, "HSE06_relaxations": 1}, "host_crystal": {"lattice": "relaxed in r²SCAN", "primitive_cell_Å": ["3.2351 0.0000 0.0000", "-1.6176 2.8017 0.0000", "0.0000 0.0000 5.2112"], "atoms_Å": ["Zn 0.0000 1.8678 5.2096", "Zn 1.6176 0.9339 2.6040", "O 0.0000 1.8678 1.9767", "O 1.6176 0.9339 4.5823"], "static_permittivity_in_r2SCAN_xx_yy_zz": [8.8, 8.8, 9.7], "supercells": {"small": {"atoms": 72, "nearest_image_Å": 10}, "main": {"atoms": 140, "nearest_image_Å": 12.4, "matrix": [[2, 4, -1], [1, -3, -1], [-4, -3, -1]], "k_point": [0.23, -0.23, 0.25]}, "large": {"atoms": 280, "nearest_image_Å": 16}}}, "run_times": ["search of many r²SCAN relaxations, four at a time, in the small cell, 7 runs (72 atoms): 296 to 1,156 s each on 16 vCPUs (AMD EPYC).", "r²SCAN relaxation, in the main cell, 9 runs: 40 to 104 s each on 8 vCPUs (AMD EPYC, Intel Xeon).", "HSE06 band edges, in the primitive cell (4 atoms): 8 s on 32 vCPUs (AMD EPYC).", "r²SCAN band edges, in the primitive cell, 2 runs (4 atoms): 5 to 10 s each on 32 vCPUs (AMD EPYC).", "HSE06 relaxation, in the main cell, 2 runs: 5 to 6 s each on one H100.", "r²SCAN relaxation, in the large cell: 57 s on 32 vCPUs (AMD EPYC).", "r²SCAN relaxation, in the large cell: 6 s on one H100.", "PBE0 relaxation, in the main cell, 2 runs: 5 to 6 s each on one H100.", "PBE0 band edges, in the primitive cell (4 atoms): 7 s on 32 vCPUs (AMD EPYC)."]}